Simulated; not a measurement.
{"material": "amorphous Zr₆₀Ti₄₀ oxide", "nominal_atomic_percent": {"O": 66.67, "Ti": 13.33, "Zr": 20.0}, "how_its_cells_were_made": "The learned potential PET-MAD-S 1.6 cooled 6 melts of about 100 atoms (starting temperature 3300 to 3900 K) at 72 to 86 K/ps, with its pressure corrected to DFT's, to 45% of their starting temperature, and then to 300 K in a few ps. VASP, in r²SCAN+rVV10 without spin, then relaxed each glass's atoms and volume at 0 K. Springs kept the hot anions from pairing. So fast a quench leaves more disorder than a real glass has, and the composition may really crystallise or unmix.", "cell": "Number 1 of 6. One cell's values scatter about the glass's.", "atoms_in_the_cell": {"O": 66, "Ti": 13, "Zr": 20}, "structure": {"method": "A learned potential's quench, last relaxed in r²SCAN+rVV10 by our DFT code.", "cubic_cell_side_angstrom": 10.625, "positions_angstrom": {"O": [[9.67, 6.11, 9.37], [3.39, 1.85, 5.51], [0.39, 7.87, 0.51], [0.14, 2.02, 9.48], [1.86, 3.5, 0.12], [5.46, 8.46, 9.66], [6.7, 0.33, 6.56], [3.0, 6.35, 6.63], [8.62, 3.46, 5.49], [9.8, 4.08, 0.68], [8.13, 5.52, 4.08], [10.31, 9.69, 8.82], [8.03, 4.05, 9.13], [6.18, 3.49, 0.31], [6.43, 5.66, 7.44], [4.54, 10.34, 8.1], [10.18, 2.88, 3.27], [7.89, 3.59, 2.3], [3.3, 5.81, 1.11], [8.27, 5.89, 1.52], [0.51, 8.5, 4.97], [7.2, 0.0, 9.46], [2.47, 0.49, 10.62], [9.67, 7.47, 2.95], [8.06, 1.3, 4.5], [2.72, 3.92, 4.04], [2.26, 8.54, 8.79], [7.83, 7.96, 8.35], [2.07, 3.46, 8.12], [6.74, 5.82, 9.97], [8.92, 10.17, 2.98], [1.1, 9.19, 2.42], [2.94, 7.75, 3.61], [5.46, 8.68, 6.22], [5.17, 0.08, 0.45], [10.31, 0.69, 1.03], [0.71, 0.28, 4.83], [8.51, 9.34, 0.54], [5.52, 6.19, 4.67], [6.73, 3.07, 6.91], [6.52, 1.58, 2.14], [7.53, 7.98, 4.34], [3.02, 9.3, 5.68], [0.71, 2.89, 5.79], [8.78, 9.42, 5.88], [9.42, 1.18, 7.31], [4.27, 2.62, 2.12], [6.33, 7.6, 1.24], [2.9, 0.3, 3.41], [5.74, 3.52, 4.34], [1.68, 2.22, 2.17], [1.07, 5.45, 2.19], [4.3, 5.27, 9.24], [10.25, 3.97, 7.75], [1.5, 0.6, 7.34], [8.17, 1.84, 0.29], [8.72, 5.86, 6.57], [5.47, 2.08, 9.05], [10.58, 5.58, 4.72], [4.34, 4.12, 6.85], [3.52, 8.23, 0.69], [5.37, 0.19, 4.41], [1.6, 5.88, 9.08], [6.31, 9.69, 2.43], [10.47, 7.79, 7.12], [5.58, 5.25, 2.05]], "Ti": [[1.25, 1.67, 0.45], [7.94, 1.78, 6.3], [6.65, 9.28, 0.62], [5.97, 3.45, 2.39], [9.9, 8.92, 1.93], [2.95, 5.11, 8.0], [7.91, 4.43, 0.36], [1.82, 9.43, 4.12], [4.08, 3.5, 5.19], [0.8, 2.19, 7.58], [10.09, 4.33, 5.97], [8.04, 6.2, 8.45], [6.31, 1.56, 10.51]], "Zr": [[6.44, 9.33, 7.93], [9.43, 7.36, 5.18], [0.27, 4.36, 9.6], [9.73, 4.94, 2.72], [1.98, 7.34, 1.75], [10.59, 9.85, 6.66], [8.79, 1.64, 2.43], [1.55, 1.94, 4.16], [7.31, 9.98, 4.45], [4.73, 0.53, 2.51], [6.96, 4.81, 5.7], [4.93, 6.6, 0.15], [6.88, 6.63, 2.97], [0.44, 7.72, 9.05], [5.96, 4.03, 8.7], [2.65, 4.08, 1.89], [4.3, 0.09, 6.15], [3.53, 9.62, 9.75], [4.03, 7.42, 5.38], [9.26, 0.44, 9.81]]}}, "density": {"method": "The volume that VASP's r²SCAN+rVV10 gave after the learned potential's quench.", "known_error": "It was 4% from the measured density (root mean square) in 45 oxide glasses and dense films.", "g_per_cm3": 4.85}, "thermal_conductivity": {"method": "Calculated by the harmonic theory of Allen and Feldman, in r²SCAN+rVV10 without spin, by our plane-wave PAW DFT code. That relaxed the cell's atoms again at its volume, to 0.003 eV/Å, and found its force constants by perturbation theory, at 500 eV and Γ. They were interpolated to 4×4×4 wavevectors, with the long-ranged forces of the Born charges. A mode's diffusivity sums its couplings to the others by the heat flux, and we gave that sum's delta function a Gaussian's standard deviation of 1.2 meV, which is four spacings of the lower half of the modes. The modes have Bose–Einstein statistics, and the structure is frozen at every temperature. Anharmonicity, the long free paths of sound waves, any electrons' heat and a film's interfaces are left out.", "known_error": "It usually reads low, and it failed its check on films. For about 55 bulk oxide glasses at room temperature, it gave a median 0.8 of the measured value, and 0.65 to 1.1 for eight in ten. About a quarter of those were measured as diffusivities, which we multiplied by our own heat capacities. For 19 oxide and nitride films the median was 0.8 too, but that range was 0.5 to 1.6, and it predicted the changes between one laboratory's films no better than assuming none. In–Zn and In–Ga–Zn oxides read 0.45 to 0.75, and no oxide of Hf or Zr could be checked. Other temperatures are nearly unchecked, and the cold values can be much lower still, as Si₃N₄'s was at 100 K.", "at_300_k_w_per_m_k": 1.06, "along_x_y_and_z_at_300_k_w_per_m_k": [1.03, 1.08, 1.08], "by_temperature_w_per_m_k": {"100 K": 0.486, "150 K": 0.708, "200 K": 0.868, "250 K": 0.982, "300 K": 1.06, "400 K": 1.16, "500 K": 1.22, "600 K": 1.25}}, "dielectric_response": {"method": "Perturbation theory in r²SCAN+rVV10 by our DFT code, on a shifted 2×2×2 mesh, with the ions' part from the harmonic modes at Γ. One soft mode can dominate that part in a cell.", "known_error": "These weren't themselves checked against measurements. In 356 oxide cells both constants were a median 2% above those of a method in VASP, whose static constant erred by about 25% against measured oxides. That one was 1.6 to 1.8 times too high for five of nine films with much La or Zr, and only 0.4 to 0.6 of the four highest measured constants, those of Nb₂O₅, SrTa₂O₆, LaLuO₃ and a bismuth borate.", "electronic_dielectric_constant": 4.96, "static_dielectric_constant": 23.6, "mean_born_charges_e": {"O": -2.58, "Ti": 4.82, "Zr": 5.39}}, "run_times": ["r²SCAN+rVV10 relaxation, perturbation theory with a field and Allen–Feldman sums in our DFT code (99 atoms): 517 s on 16 vCPUs (AMD EPYC)."]}